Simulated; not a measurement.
{"formula": "C15H10ClN3O5", "space_group": "P-1", "property": "relaxed structure and formation energy", "method": {"name": "r²SCAN+rVV10", "program": "dft", "known_error": "On molecular and organic crystals with hydrogen in our tests, none with a Hubbard U, it put 14 formation energies 0.1 eV per atom below their measured enthalpies, and made volumes 5% too small, on average. Its competing phases and elements may have used any of our builds. Put on one zero, their energies agreed within 0.13 meV per atom in nine of ten, but about one magnetic run in fifty ended in another state."}, "notes": ["The hull is built from a list of measured and predicted phases of these elements, in the same method. Most of those were relaxed by a learned potential and then loosely by DFT, which in a few left the potential's cell as it was.", "The formation energy leaves out zero-point energy, which matters with so much hydrogen, and in our tests those of compounds rich in N–H bonds lay 0.06 to 0.19 eV per atom below their measured enthalpies.", "The cohesive energy is relative to free atoms, and not to free molecules.", "An organic compound can lie far above the hull and still keep, since its bonds change only over high barriers.", "The groups are judged by their atoms' distances, and leave out bonds to metals.", "A label such as C1 counts that element's sites, in the structure's order.", "The formation energy is relative to graphite, H₂ molecules, O₂ molecules, N₂ molecules and Cl₂ molecules.", "Our list of phases has no other structure of this formula, so none was compared."], "caution": "Some of these results are doubtful; see the notes after them.", "structure": {"cell": {"a": 4.885, "b": 9.853, "c": 14.453, "alpha": 99.6, "beta": 89.46, "gamma": 87.29}, "sites": [["C", "2i", 0.0407, 0.1867, 0.2031], ["C", "2i", 0.0852, 0.4639, 0.6353], ["C", "2i", 0.0606, 0.1523, 0.291], ["C", "2i", 0.0501, 0.6941, 0.2618], ["C", "2i", 0.1063, 0.9427, 0.679], ["C", "2i", 0.0743, 0.6413, 0.3445], ["C", "2i", 0.1379, 0.3594, 0.805], ["C", "2i", 0.1656, 0.3068, 0.8929], ["C", "2i", 0.1636, 0.8767, 0.8552], ["C", "2i", 0.1943, 0.1213, 0.4331], ["C", "2i", 0.2188, 0.8402, 0.9484], ["C", "2i", 0.2732, 0.5178, 0.7008], ["C", "2i", 0.2973, 0.4658, 0.7844], ["C", "2i", 0.3041, 0.0071, 0.7354], ["C", "2i", 0.3324, 0.9711, 0.8242], ["H", "2i", 0.0634, 0.5036, 0.5704], ["H", "2i", 0.1703, 0.2623, 0.1816], ["H", "2i", 0.1954, 0.1918, 0.0294], ["H", "2i", 0.1701, 0.1861, 0.5015], ["H", "2i", 0.1748, 0.7764, 0.2479], ["H", "2i", 0.3648, 0.31, 0.9266], ["H", "2i", 0.3979, 0.601, 0.6876], ["H", "2i", 0.371, 0.0484, 0.4314], ["H", "2i", 0.4317, 0.0814, 0.7114], ["H", "2i", 0.4842, 0.0185, 0.8717], ["O", "2i", 0.0484, 0.9547, 0.5889], ["O", "2i", 0.2258, 0.2054, 0.3623], ["O", "2i", 0.2923, 0.6532, 0.4867], ["O", "2i", 0.4167, 0.7893, 0.3928], ["O", "2i", 0.4465, 0.8483, 0.984], ["N", "2i", 0.0022, 0.7928, 0.9921], ["N", "2i", 0.0438, 0.7429, 0.0727], ["N", "2i", 0.2741, 0.6985, 0.4128], ["Cl", "2i", 0.5198, 0.5405, 0.8678]], "relaxed_in": "r²SCAN+rVV10", "before_relaxation": {"source": "a measured one from the Crystallography Open Database", "space_group": "P-1", "cell": {"a": 4.89, "b": 10.271, "c": 14.804, "alpha": 96.08, "beta": 90.56, "gamma": 90.05}, "sites": [["C", "2i", 0.0359, 0.1811, 0.1969], ["C", "2i", 0.0588, 0.4767, 0.6427], ["C", "2i", 0.0697, 0.1426, 0.2812], ["C", "2i", 0.0759, 0.6836, 0.2593], ["C", "2i", 0.0831, 0.9545, 0.689], ["C", "2i", 0.0989, 0.6281, 0.3391], ["C", "2i", 0.11, 0.3658, 0.8065], ["C", "2i", 0.1361, 0.3079, 0.8927], ["C", "2i", 0.1683, 0.8821, 0.8583], ["C", "2i", 0.2051, 0.1165, 0.4217], ["C", "2i", 0.2381, 0.8407, 0.9488], ["C", "2i", 0.2418, 0.5272, 0.7069], ["C", "2i", 0.2679, 0.4724, 0.7876], ["C", "2i", 0.2811, 0.0189, 0.7415], ["C", "2i", 0.3243, 0.9803, 0.8275], ["H", "2i", 0.0408, 0.5124, 0.5878], ["H", "2i", 0.1437, 0.2466, 0.1767], ["H", "2i", 0.151, 0.192, 0.024], ["H", "2i", 0.1602, 0.1726, 0.4765], ["H", "2i", 0.1854, 0.7547, 0.2494], ["H", "2i", 0.3041, 0.3084, 0.9227], ["H", "2i", 0.3493, 0.5987, 0.6964], ["H", "2i", 0.3713, 0.0692, 0.4332], ["H", "2i", 0.3829, 0.086, 0.7206], ["H", "2i", 0.46, 0.021, 0.8649], ["O", "2i", 0.0119, 0.9732, 0.6017], ["O", "2i", 0.2451, 0.1934, 0.3486], ["O", "2i", 0.3009, 0.6418, 0.4815], ["O", "2i", 0.4455, 0.7694, 0.3894], ["O", "2i", 0.4705, 0.8448, 0.9799], ["N", "2i", 0.024, 0.7952, 0.9939], ["N", "2i", 0.0719, 0.7427, 0.0741], ["N", "2i", 0.2944, 0.6832, 0.4085], ["Cl", "2i", 0.4953, 0.5421, 0.8694]]}}, "values": {"formation_energy_eV_per_atom": -0.145, "energy_above_hull_meV_per_atom": 408, "cohesive_energy_eV_per_atom": 5.11, "band_gap_eV": 1.24, "gap_is_direct": false, "least_direct_gap_eV": 1.25, "density_g_per_cm3": 1.69, "volume_Å3_per_atom": 10.07, "magnetic_order": "none", "covalent_groups_of_non_metals_per_formula_unit": {"C15H10ClN3O5": 1}, "dimensions_of_bonding": 0, "is_polar": false, "nearest_neighbours_Å": {"H–N": 1.03, "C–H": 1.08, "C–O": 1.23, "O–N": 1.23, "C–N": 1.29, "C–C": 1.37, "C–Cl": 1.73}, "neighbours": {"C1, C2, C4, C12, C14 and C15": "1 H at 1.08 Å and 2 C at 1.37 to 1.41 Å (C–C–C 117 to 121°)", "C3 and C5": "1 O at 1.36 Å and 2 C at 1.37 to 1.39 Å", "C6": "2 C at 1.38 and 1.39 Å and 1 N at 1.46 Å", "C7 and C9": "3 C at 1.39 to 1.48 Å", "C8": "1 H at 1.09 Å, 1 N at 1.29 Å and 1 C at 1.46 Å (N–C–C 119°)", "C10": "2 H at 1.09 Å (111° apart) and 2 O at 1.43 and 1.44 Å (O–C–O 107°)", "C11": "1 O at 1.23 Å, 1 N at 1.37 Å and 1 C at 1.48 Å", "C13": "2 C at 1.39 and 1.40 Å (122° apart) and 1 Cl at 1.73 Å", "H1, H2, H4, H5, H6, H7, H8, H9 and H10": "1 C at 1.08 to 1.09 Å", "H3": "1 N at 1.03 Å, facing 1 O at 1.78 Å (N–H···O 157°)", "O1 and O2": "2 C at 1.36 to 1.44 Å (105 to 106° apart)", "O3 and O4": "1 N at 1.23 Å", "O5": "1 C at 1.23 Å", "N1": "1 H at 1.03 Å, 1 N at 1.35 Å and 1 C at 1.37 Å (N–N–C 119°)", "N2": "1 C at 1.29 Å and 1 N at 1.35 Å (C–N–N 116°)", "N3": "2 O at 1.23 Å (123° apart) and 1 C at 1.46 Å", "Cl": "1 C at 1.73 Å"}, "lowest_mixture_of_other_formulas": [{"formula": "C", "share_of_atoms": 0.368}, {"formula": "NH4HCO3", "space_group": "Pccn", "share_of_atoms": 0.294, "formation_energy_eV_per_atom": -0.965, "structure_is_from": "the Materials Project"}, {"formula": "NH4Cl", "space_group": "P-43m", "share_of_atoms": 0.176, "formation_energy_eV_per_atom": -0.706, "structure_is_from": "the Materials Project"}, {"formula": "C3H3O3N3", "space_group": "C2/c", "share_of_atoms": 0.118, "formation_energy_eV_per_atom": -0.711, "structure_is_from": "the Materials Project"}, {"formula": "CO2", "space_group": "Pa-3", "share_of_atoms": 0.044, "formation_energy_eV_per_atom": -1.384, "structure_is_from": "the Materials Project"}], "energy_above_that_mixture_meV_per_atom": 408}, "measured": ["Measured at 298 K: a = 4.890 Å, b = 10.271 Å, c = 14.804 Å, α = 96.08°, β = 90.56° and γ = 90.05° (Zeitschrift für Kristallographie - New Crystal Structures 224, 229, 2009; COD 8102427). The relaxed volume is 7.3% smaller. In the measured cell, the relaxed fractional coordinates put the farthest atom 0.38 Å from its measured place."], "notes_on_the_results": {"notes": ["DFT reaches this structure both by itself and after a learned potential has taken the relaxation's first steps. No distortion of lower symmetry was looked for, except any that an order of spins or orbitals brings, so the crystal may be unstable against one.", "Its volume ends 7% smaller than in the measured structure from which it began. The calculation leaves out thermal and zero-point expansion.", "The strongest bonds, judged by their lengths, form separate C₁₅H₁₀O₅N₃Cl groups, and the shortest contact between those is H–O at 1.78 Å. Between atoms other than H it is O–N at 2.75 Å.", "No moments survive from a start with parallel spins.", "The band gap is indirect, from the zone-boundary point k = (0.5, 0, 0.5) to the zone-boundary point k = (0.5, 0.5, 0). The least direct gap lies at the zone-boundary point k = (0.5, 0, 0.5). Here k is in the reciprocal axes of the conventional cell.", "In our tests on crystals of molecules, so narrow a gap in r²SCAN+rVV10 was typically 25 to 40% narrower than HSE06's, which may itself be too narrow."]}, "run_times": {"relaxation_and_ground_state": ["The learned potential PET-MAD, first guess at the structure, which DFT may not use (68 atoms): 27 s on 4 vCPUs (Intel Xeon).", "r²SCAN+rVV10 single point, 2 runs (68 atoms, 16 k-points, spin-polarised): 19 to 22 s each on 16 vCPUs (AMD EPYC).", "r²SCAN+rVV10 relaxation, 5 runs (68 atoms): from 12 s (12 k-points, 2 steps) to 64 s (16 k-points, 16 steps) on 16 vCPUs, summing to 2.6 min.", "r²SCAN+rVV10 single point with band energies, 2 runs (68 atoms, 16 k-points): 14 s (bands at 14 k-points) and 23 s (bands at 54 k-points) on 16 vCPUs.", "Together these used 64 vCPU-minutes."]}}